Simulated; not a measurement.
{"formula": "MgCd2S3", "space_group": "Imm2", "property": "infrared spectrum", "method": {"name": "r²SCAN, from the harmonic vibrations at Γ and the Born charges", "program": "dft", "known_error": "In our tests of r²SCAN on 200 measured infrared and Raman lines of 41 crystals, half of the frequencies were within 1.6% and nine in ten within 7%, soft ones worst, but no intensity was compared with a measurement."}, "notes": ["By symmetry, the optical modes are 2A2, seen in Raman spectra alone; and 5A1 + 3B1 + 5B2, seen in both Raman and infrared spectra.", "Only a few kinds of bond are examined in naming a mode's motion, so it may also stretch others.", "The lines are at their harmonic, transverse frequencies. Stability away from Γ wasn't calculated. Intensities are areas, averaged over directions and for a mole of the formula as it's written. A relative one has the largest as 100, and is null where symmetry forbids the line. Brackets give the direction of the field that is absorbed. Only the main shares of the kinetic energy are given.", "The remaining notes are on the crystal's structure and ground state.", "The gap in r²SCAN is typically 20 to 30% too narrow, by our tests."], "structure": {"cell": {"a": 4.107, "b": 12.308, "c": 5.796}, "sites": [["Mg", "2a", 0, 0, 0], ["Cd", "4d", 0, 0.3347, 0.0031], ["S", "2b", 0, 0.5, 0.2676], ["S", "4d", 0, 0.162, 0.2444]], "relaxed_in": "r²SCAN", "starting_structure": "a calculated one from the Alexandria database"}, "values": {"infrared_active_lines": 13, "strongest_line_cm-1": 240, "its_intensity_km_per_mol": 366, "total_intensity_km_per_mol": 1857, "highest_polar_longitudinal_frequency_cm-1": 376, "lines": [{"frequency_cm-1": 54, "symmetry": "A2", "relative_intensity": null, "raman_active": true, "kinetic_energy": "Cd 87%"}, {"frequency_cm-1": 87, "symmetry": "A1 (∥ c)", "relative_intensity": 0, "raman_active": true, "kinetic_energy": "Cd 86%"}, {"frequency_cm-1": 88, "symmetry": "B1 (∥ a)", "relative_intensity": 2, "raman_active": true, "kinetic_energy": "S 45%, Mg 38%, Cd 18%"}, {"frequency_cm-1": 96, "symmetry": "B2 (∥ b)", "relative_intensity": 1, "raman_active": true, "kinetic_energy": "Cd 80%"}, {"frequency_cm-1": 176, "symmetry": "B2 (∥ b)", "relative_intensity": 19, "raman_active": true, "kinetic_energy": "Cd 42%, S 34%, Mg 24%"}, {"frequency_cm-1": 187, "symmetry": "A1 (∥ c)", "relative_intensity": 24, "raman_active": true, "kinetic_energy": "S 39%, Cd 38%, Mg 23%"}, {"frequency_cm-1": 240, "symmetry": "B1 (∥ a)", "relative_intensity": 100, "raman_active": true, "kinetic_energy": "S 82%, Cd 17%", "motion": "stretches Cd–S"}, {"frequency_cm-1": 258, "symmetry": "A2", "relative_intensity": null, "raman_active": true, "kinetic_energy": "S 87%", "motion": "stretches Cd–S"}, {"frequency_cm-1": 261, "symmetry": "B2 (∥ b)", "relative_intensity": 75, "raman_active": true, "kinetic_energy": "S 82%", "motion": "stretches Cd–S"}, {"frequency_cm-1": 265, "symmetry": "A1 (∥ c)", "relative_intensity": 79, "raman_active": true, "kinetic_energy": "S 80%", "motion": "stretches Cd–S"}, {"frequency_cm-1": 276, "symmetry": "B2 (∥ b)", "relative_intensity": 5, "raman_active": true, "kinetic_energy": "S 95%", "motion": "stretches Cd–S"}, {"frequency_cm-1": 279, "symmetry": "A1 (∥ c)", "relative_intensity": 3, "raman_active": true, "kinetic_energy": "S 96%", "motion": "stretches Cd–S"}, {"frequency_cm-1": 338, "symmetry": "B1 (∥ a)", "relative_intensity": 65, "raman_active": true, "kinetic_energy": "Mg 54%, S 46%", "motion": "stretches Mg–S"}, {"frequency_cm-1": 338, "symmetry": "B2 (∥ b)", "relative_intensity": 68, "raman_active": true, "kinetic_energy": "Mg 52%, S 48%", "motion": "stretches Mg–S"}, {"frequency_cm-1": 338, "symmetry": "A1 (∥ c)", "relative_intensity": 65, "raman_active": true, "kinetic_energy": "Mg 53%, S 47%", "motion": "stretches Mg–S"}]}, "ground_state": {"method": "r²SCAN", "program": "dft", "energy_above_hull_meV_per_atom": 12, "magnetic_order": "none"}, "notes_on_the_results": {"notes": ["The Born charges, as means over directions and each element's atoms, are 1.94 for Mg, 2.13 for Cd and −2.07 for S."]}, "run_times": {"this_property": ["r²SCAN DFPT Γ-point phonons, permittivity and Born charges with their ground state (6 atoms, 120 k-points, further k-points of its own for the field's response): 30 s on 16 vCPUs (AMD EPYC)."]}}